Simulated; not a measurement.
{"formula": "Y3Si", "space_group": "Pnma", "property": "a calculation that gave no result", "of": {"calculation": "magnetocrystalline anisotropy", "settings": {"functional": "r2SCAN", "self-consistent": false}}, "method": {"name": "magnetocrystalline anisotropy, for the crystal as relaxed in r²SCAN", "program": "dft"}, "notes": ["The remaining notes are on the crystal's structure and ground state.", "r²SCAN can give a metal moments that are too large, or that the real one lacks, and can choose the wrong order."], "caution": "The crystal's structure or ground state is in some doubt; see the notes after the results.", "structure": {"cell": {"a": 7.669, "b": 9.226, "c": 6.348}, "sites": [["Y", "4c", 0.0331, 0.25, 0.1347], ["Y", "8d", 0.1769, 0.0578, 0.6516], ["Si", "4c", 0.376, 0.25, 0.9346]], "relaxed_in": "r²SCAN", "starting_structure": "a calculated one from the Open Quantum Materials Database"}, "ground_state": {"method": "r²SCAN", "program": "dft", "energy_above_hull_meV_per_atom": 24, "magnetic_order": "ferromagnetic", "kind_of_order_is_decided_in_this_method": false}, "notes_on_the_results": {"notes": ["The anisotropy is not settled, since the spins' response to spin–orbit coupling could not be solved.", "The remaining notes are on the crystal's structure and ground state.", "The magnetic order is undecided, since the lowest states are too close to rank with confidence."]}, "run_times": {"this_calculation": ["r²SCAN single point with force-theorem magnetic anisotropy, stopped by an error (16 atoms, 96 k-points, spin-polarised): 72 s on 16 vCPUs (AMD EPYC)."]}}